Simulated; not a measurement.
{"material": "amorphous Y₀.₇La₀.₃O₁.₀₉N₀.₂₇ on Si", "family": "amorphous insulators on silicon, germanium and other cubic channels", "design": {"channel": "Si", "host": "Y", "guest": "La", "share": 0.3, "nitrogen": 0.2}, "what": "one cell of amorphous Y₀.₇La₀.₃O₁.₀₉N₀.₂₇", "formula": "La12Y29N11O45", "method": "Quenched from the melt with the learned potential PET-MAD, which also gave the vibrations, and relaxed with its cell in r²SCAN (our DFT code). The gap with vibrations is from one snapshot, so its difference from the gap at rest is noisy. A gap is at Γ. It passes over one filled level for every 20 anions, and up to as many empty ones that are spread over fewer than ten atoms. The optical permittivity is from r²SCAN in VASP.", "check_against_measurements": {"summary": "This method failed its check, against internal photoemission from one group on 12 channels and photoemission from seven groups on silicon. Between channels, a change in the insulator's conduction edge over the channel's valence edge was 0.68 eV off (root mean square), where 0.5 was allowed and predicting no change gives 0.70. A change of insulator was 0.69 eV off for electrons, against 0.64, and 0.87 for holes, against 0.92. Without silica, both were about twice as far off as predicting no change. Against internal photoemission, the conduction edges of insulators other than silica lay 0.5 eV too low on silicon, on average, and 0.5 eV too high on germanium. Barriers for holes were 0.7 eV too high on average, and Al₂O₃'s and HfO₂'s on silicon 0.9 to 2.3 eV too high. Nine of the alloy channels weren't compared, SiGe among them. The channel's gap, which the barrier for electrons subtracts, is unchecked, as are the density, the permittivity and the bonds.", "properties": {}}, "caveats": ["By our own rule, a cell is partly crystallised if its cations' strongest Bragg peak is over half a perfect crystal's. Glassy ones have 0.15 to 0.4 of it, and some lie between.", "The hybrid's gaps of these glasses can miss those of real films by about 2 eV either way. Silica's is 9.9 eV against a measured 8.9 (Afanas'ev and Stesmans, 2000)."], "quench_ps": 13.8, "partly_crystallised": false, "density_g_cm3": 5.192, "optical_permittivity_zz": 4.379, "gap_ev": {"r2scan": 2.432, "hse06": 3.214, "dielectric_dependent_pbe0": 3.777, "dielectric_dependent_pbe0_with_vibrations": 3.453}, "cations": {"La": {"anions_around": 5.833, "median_bond_angstrom": 2.449}, "Y": {"anions_around": 5.724, "median_bond_angstrom": 2.31}}, "largest_force_left_ev_angstrom": 0.022, "structure_from_learned_potential": {"lattice_angstrom": [[11.859, 0.0, 0.0], [0.0, 11.859, 0.0], [0.0, 0.0, 11.859]], "sites_fractional": [["O", 0.1744, 0.9946, 0.1809], ["La", 0.7517, 0.6549, 0.6035], ["O", 0.0445, 0.5341, 0.9363], ["Y", 0.2354, 0.9156, 0.0307], ["Y", 0.7694, 0.1471, 0.9563], ["O", 0.8657, 0.3014, 0.8658], ["O", 0.3683, 0.7564, 0.625], ["Y", 0.1981, 0.7985, 0.31], ["O", 0.836, 0.2739, 0.1146], ["O", 0.6158, 0.2841, 0.9879], ["O", 0.1391, 0.6623, 0.4274], ["O", 0.4259, 0.1342, 0.2389], ["N", 0.7288, 0.9893, 0.3182], ["O", 0.5604, 0.343, 0.7584], ["La", 0.7457, 0.9336, 0.7561], ["Y", 0.0542, 0.1254, 0.1045], ["O", 0.1597, 0.2354, 0.2277], ["O", 0.8987, 0.8115, 0.7715], ["Y", 0.1274, 0.6353, 0.0604], ["Y", 0.5632, 0.9112, 0.9918], ["N", 0.0888, 0.2823, 0.9912], ["O", 0.616, 0.5663, 0.4792], ["Y", 0.5442, 0.9748, 0.257], ["Y", 0.9778, 0.9323, 0.8942], ["Y", 0.9721, 0.4566, 0.5987], ["O", 0.1337, 0.0424, 0.9193], ["N", 0.3455, 0.1792, 0.4837], ["Y", 0.3024, 0.1317, 0.8626], ["O", 0.8607, 0.9843, 0.5451], ["O", 0.6526, 0.8158, 0.6118], ["O", 0.7431, 0.8338, 0.9821], ["O", 0.9052, 0.0239, 0.0411], ["Y", 0.4849, 0.1631, 0.0619], ["La", 0.5168, 0.7227, 0.3883], ["O", 0.6407, 0.0382, 0.8777], ["Y", 0.7439, 0.4314, 0.7998], ["Y", 0.2378, 0.6274, 0.5895], ["O", 0.2458, 0.7602, 0.1313], ["O", 0.3465, 0.6667, 0.3205], ["Y", 0.6825, 0.3961, 0.1083], ["Y", 0.4788, 0.4126, 0.9134], ["O", 0.8656, 0.5545, 0.7252], ["N", 0.3944, 0.0092, 0.9936], ["O", 0.0969, 0.1552, 0.4493], ["N", 0.4976, 0.9135, 0.4305], ["Y", 0.9372, 0.3987, 0.0083], ["Y", 0.2519, 0.1013, 0.3266], ["O", 0.7861, 0.3701, 0.6194], ["N", 0.3634, 0.2805, 0.9716], ["O", 0.0969, 0.4025, 0.4512], ["Y", 0.198, 0.2733, 0.5624], ["La", 0.4168, 0.6537, 0.1168], ["Y", 0.7225, 0.3999, 0.4469], ["O", 0.4003, 0.0704, 0.718], ["N", 0.3796, 0.5309, 0.7774], ["Y", 0.0312, 0.2069, 0.8241], ["O", 0.6221, 0.5845, 0.7322], ["La", 0.8144, 0.8866, 0.1658], ["Y", 0.0174, 0.277, 0.3424], ["O", 0.3403, 0.4141, 0.2461], ["La", 0.2045, 0.4469, 0.8344], ["O", 0.8082, 0.6841, 0.185], ["Y", 0.6935, 0.662, 0.0348], ["La", 0.9906, 0.9835, 0.4079], ["O", 0.2081, 0.9401, 0.4231], ["Y", 0.5203, 0.1923, 0.652], ["La", 0.4921, 0.4721, 0.6154], ["Y", 0.991, 0.6573, 0.8107], ["La", 0.9454, 0.6323, 0.3131], ["La", 0.4532, 0.2958, 0.3562], ["Y", 0.2406, 0.3511, 0.0979], ["O", 0.5654, 0.3185, 0.5159], ["O", 0.8438, 0.2602, 0.4106], ["N", 0.1061, 0.5612, 0.6962], ["Y", 0.7696, 0.1661, 0.2595], ["La", 0.3571, 0.9555, 0.5618], ["O", 0.9514, 0.1122, 0.2633], ["N", 0.888, 0.074, 0.7992], ["Y", 0.6785, 0.9594, 0.4947], ["N", 0.7765, 0.5037, 0.9803], ["N", 0.5542, 0.7975, 0.1847], ["O", 0.0791, 0.5244, 0.2082], ["O", 0.004, 0.8193, 0.2894], ["La", 0.8493, 0.1788, 0.6145], ["O", 0.5488, 0.5202, 0.0635], ["O", 0.0151, 0.285, 0.6516], ["O", 0.0873, 0.7835, 0.9462], ["O", 0.6636, 0.0928, 0.6202], ["Y", 0.4731, 0.6916, 0.7703], ["O", 0.6491, 0.3214, 0.2819], ["O", 0.2695, 0.527, 0.0227], ["Y", 0.225, 0.5083, 0.3499], ["O", 0.2139, 0.254, 0.7497], ["O", 0.3155, 0.4719, 0.5135], ["O", 0.509, 0.74, 0.9407], ["O", 0.6466, 0.065, 0.1108], ["O", 0.8615, 0.5385, 0.4618]]}, "structure_after_r2scan": {"lattice_angstrom": [[11.953, -0.311, 0.228], [-0.311, 11.56, 0.635], [0.228, 0.635, 11.897]], "sites_fractional": [["O", 0.1819, 0.9777, 0.1836], ["La", 0.7431, 0.6439, 0.5828], ["O", 0.0693, 0.5351, 0.9396], ["Y", 0.2501, 0.9281, 0.0258], ["Y", 0.7856, 0.1118, 0.9488], ["O", 0.8699, 0.2828, 0.8934], ["O", 0.3677, 0.7687, 0.6026], ["Y", 0.1765, 0.7946, 0.3039], ["O", 0.8693, 0.3413, 0.1798], ["O", 0.6225, 0.3428, 0.9788], ["O", 0.1038, 0.6322, 0.436], ["O", 0.4269, 0.1447, 0.2325], ["N", 0.7167, 0.9863, 0.3188], ["O", 0.4928, 0.2994, 0.7781], ["La", 0.7561, 0.9141, 0.7572], ["Y", 0.0682, 0.1154, 0.1111], ["O", 0.1592, 0.2286, 0.2347], ["O", 0.8734, 0.777, 0.8436], ["Y", 0.1678, 0.6423, 0.0406], ["Y", 0.5634, 0.9258, 0.9799], ["N", 0.0992, 0.2868, 0.9955], ["O", 0.5983, 0.5501, 0.4859], ["Y", 0.54, 0.9837, 0.2482], ["Y", 0.9804, 0.9177, 0.9199], ["Y", 0.9945, 0.4908, 0.5744], ["O", 0.1339, 0.0496, 0.9364], ["N", 0.3036, 0.1717, 0.464], ["Y", 0.3482, 0.1693, 0.8436], ["O", 0.829, 0.856, 0.5463], ["O", 0.6039, 0.7772, 0.5987], ["O", 0.755, 0.8943, 0.9836], ["O", 0.9194, 0.0269, 0.0514], ["Y", 0.4969, 0.192, 0.0561], ["La", 0.4834, 0.7361, 0.4374], ["O", 0.6494, 0.0658, 0.8443], ["Y", 0.7418, 0.4155, 0.8156], ["Y", 0.2405, 0.6322, 0.58], ["O", 0.2704, 0.7606, 0.1356], ["O", 0.3207, 0.6751, 0.3604], ["Y", 0.6976, 0.4361, 0.1068], ["Y", 0.4733, 0.4579, 0.9155], ["O", 0.8601, 0.5395, 0.6991], ["N", 0.4124, 0.0349, 0.9864], ["O", 0.0329, 0.1404, 0.4882], ["N", 0.4834, 0.9366, 0.4283], ["Y", 0.9506, 0.3934, 0.0145], ["Y", 0.2544, 0.0881, 0.3138], ["O", 0.7349, 0.3211, 0.6474], ["N", 0.3676, 0.3032, 0.9835], ["O", 0.0785, 0.3869, 0.4372], ["Y", 0.1782, 0.2675, 0.5586], ["La", 0.434, 0.6472, 0.1558], ["Y", 0.7065, 0.3809, 0.4566], ["O", 0.4232, 0.0686, 0.7077], ["N", 0.3687, 0.5463, 0.753], ["Y", 0.0469, 0.2003, 0.8381], ["O", 0.6106, 0.5499, 0.7507], ["La", 0.7995, 0.8836, 0.1785], ["Y", 0.9994, 0.2654, 0.3342], ["O", 0.3486, 0.4409, 0.248], ["La", 0.1999, 0.4487, 0.8193], ["O", 0.8015, 0.676, 0.1552], ["Y", 0.7262, 0.6922, 0.981], ["La", 0.9717, 0.9545, 0.4246], ["O", 0.1798, 0.9238, 0.4227], ["Y", 0.5844, 0.1717, 0.6877], ["La", 0.4691, 0.4374, 0.6264], ["Y", 0.962, 0.624, 0.8193], ["La", 0.9347, 0.6096, 0.2832], ["La", 0.4457, 0.2937, 0.359], ["Y", 0.2473, 0.3623, 0.1008], ["O", 0.5479, 0.2861, 0.5218], ["O", 0.825, 0.2487, 0.4179], ["N", 0.1017, 0.5775, 0.6946], ["Y", 0.7646, 0.1757, 0.2603], ["La", 0.3459, 0.9819, 0.5629], ["O", 0.9432, 0.0998, 0.2679], ["N", 0.9087, 0.052, 0.7943], ["Y", 0.6662, 0.9441, 0.4949], ["N", 0.815, 0.5232, 0.9516], ["N", 0.5514, 0.8212, 0.1625], ["O", 0.1016, 0.5428, 0.2009], ["O", 0.9829, 0.8067, 0.288], ["La", 0.8774, 0.1867, 0.6144], ["O", 0.5758, 0.5636, 0.0492], ["O", 0.018, 0.3157, 0.6697], ["O", 0.1204, 0.8023, 0.9508], ["O", 0.7074, 0.0639, 0.6114], ["Y", 0.4892, 0.7054, 0.7394], ["O", 0.6426, 0.3294, 0.2767], ["O", 0.3164, 0.5441, 0.0123], ["Y", 0.2139, 0.5054, 0.3534], ["O", 0.2155, 0.2477, 0.7443], ["O", 0.2867, 0.4505, 0.5269], ["O", 0.5826, 0.786, 0.8694], ["O", 0.6607, 0.0984, 0.1041], ["O", 0.8458, 0.5282, 0.453]]}, "run_times": ["r²SCAN and HSE06 on the channel's crystal in our DFT code (8 atoms): 26 s on 16 vCPUs (Intel Xeon).", "melt, quench and vibrations of the glass with PET-MAD, 6 runs (97 atoms): 1,737 to 1,925 s each on 4 vCPUs (AMD EPYC).", "r²SCAN relaxation of the glass in our DFT code, 6 runs (97 atoms): 160 to 676 s each on 16 vCPUs (AMD EPYC, Intel Xeon).", "levels of the glass in our DFT code, once with HSE06 and twice with dielectric-dependent PBE0, 6 runs (97 atoms): 251 to 641 s each on 16 vCPUs (AMD EPYC, Intel Xeon).", "melt and quench of the insulator on the channel with PET-MAD, 10 runs (211 atoms): 468 to 2,856 s each on 16 vCPUs (AMD EPYC, Intel Xeon).", "r²SCAN relaxation of the stack in our DFT code, 10 runs (211 atoms): 147 to 330 s each on 16 vCPUs (AMD EPYC, Intel Xeon)."]}